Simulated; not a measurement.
{"formula": "SnSbSe3", "space_group": "R3m", "property": "Mössbauer parameters", "of": {"nucleus": "119Sn"}, "method": {"name": "r²SCAN+rVV10", "program": "dft", "known_error": "In our tests its isomer shifts missed 27 measured ones by 0.12 mm/s on average, and its splittings were typically a quarter off, and too large for tin(II)."}, "notes": ["The parameters are for atoms at rest. Velocities are for the γ ray of 23.87 keV. The splitting has the sign of eQVzz, for the excited level's tabulated quadrupole moment Q of −132 mb (Stone, IAEA, INDC(NDS)-0833, 2021).", "The isomer shift is against CaSnO₃ or SnO₂, from the density at the nucleus by a straight line that is fitted to the measured shifts of 27 sites. How well it ranks similar crystals hasn't been tested.", "Spin–orbit coupling is left out, which can move the gradients at and beside Sn and Sb. In our tests it moved some heavy elements' by next to nothing, and Bi's in Bi₂Se₃ by over half."], "structure": {"cell": {"a": 3.988, "c": 28.728}, "sites": [["Sn", "3a", 0, 0, 0], ["Sb", "3a", 0, 0, 0.2025], ["Se", "3a", 0, 0, 0.3855], ["Se", "3a", 0, 0, 0.6004], ["Se", "3a", 0, 0, 0.8142]], "relaxed_in": "r²SCAN+rVV10", "starting_structure": "a calculated one, made by putting other elements into a structure from the Materials Project or the Crystallography Open Database and relaxing it with the learned potential PET-OMat"}, "values": {"sites": {"Sn": {"isomer_shift_mm_per_s": 2.73, "quadrupole_splitting_mm_per_s": 0.01, "Vzz_1e21_V_per_m2": -0.153, "asymmetry": 0, "Vzz_axis": "along c"}}}, "ground_state": {"method": "r²SCAN+rVV10", "program": "dft", "energy_above_hull_meV_per_atom": 49, "magnetic_order": "none"}, "notes_on_the_results": {"notes": ["By Löwdin's projections, Sn's valence shell holds 1.63 s and 1.94 p electrons, of which the p orbital along the axis of Vzz holds 0.66 electrons, and the two across it 0.64 each on average. These counts move charge from anions to cations, so they compare only between sites with like neighbours, and to about 0.03 electron. In our tests an imbalance of under 0.2 electron followed the gradient poorly. In a few test crystals an s electron was worth about +3.6 mm/s of shift, and a p electron −0.4."]}, "run_times": {"this_property": ["r²SCAN+rVV10 single point with electric field gradients, 2 runs (5 atoms): 10 s (3,267 k-points) and 15 s (1,728 k-points) on 16 vCPUs.", "r²SCAN+rVV10 single point (5 atoms, 784 k-points): 48 s on 4 vCPUs (Intel Xeon).", "Together these used 9.9 vCPU-minutes."]}}